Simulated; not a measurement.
{"formula": "C12H12O4", "space_group": "P2_1", "property": "spin–orbit splittings at the band edges", "method": {"name": "r²SCAN with spin–orbit coupling", "program": "dft", "known_error": "In our tests on 11 semiconductors with no atom heavier than tellurium, r²SCAN's split-off energies were typically 5% under the measured ones (in Carrier and Wei, arXiv:cond-mat/0403409), while its gaps are usually too narrow, and its spin splittings have had only one test against measurement (Sakano et al., arXiv:1205.3005)."}, "notes": ["The bands, and so the gap, were made self-consistent with spin–orbit coupling, with no atom moved.", "Coordinates of k are in the reciprocal axes of the conventional cell.", "The remaining notes are on the crystal's structure and ground state.", "In a crystal of molecules, the gap in r²SCAN+rVV10 was typically 35 to 45% narrower than by G₀W₀ in our tests."], "values": {"r²SCAN_gap_without_the_coupling_eV": 2.09, "r²SCAN_gap_with_the_coupling_eV": 2.09, "valence_top_at": "zone-boundary point k = (0, 0, 0.5)", "conduction_bottom_at": "Γ", "valence_spin_splitting_meV": 0, "valence_spin_splitting_coefficient_α_eV_Å": "under 0.05", "conduction_spin_splitting_meV": 0, "conduction_spin_splitting_coefficient_α_eV_Å": "under 0.05"}, "structure": {"cell": {"a": 6.878, "b": 6.425, "c": 10.669, "beta": 99.62}, "sites": [["C", "2a", 0.0084, 0, 0.195], ["C", "2a", 0.0231, 0.4916, 0.6738], ["C", "2a", 0.0764, 0.004, 0.9268], ["C", "2a", 0.1149, 0.0192, 0.8031], ["C", "2a", 0.1516, 0.9913, 0.4316], ["C", "2a", 0.1876, 0.0367, 0.162], ["C", "2a", 0.2231, 0.0541, 0.0309], ["C", "2a", 0.3028, 0.0777, 0.7821], ["C", "2a", 0.3425, 0.9458, 0.3846], ["C", "2a", 0.3599, 0.075, 0.2676], ["C", "2a", 0.4077, 0.1224, 0.0073], ["C", "2a", 0.4461, 0.1305, 0.8838], ["H", "2a", 0.0685, 0.4532, 0.0586], ["H", "2a", 0.1242, 0.4842, 0.8754], ["H", "2a", 0.1237, 0.8823, 0.505], ["H", "2a", 0.1434, 0.4185, 0.2817], ["H", "2a", 0.1593, 0.1467, 0.4751], ["H", "2a", 0.332, 0.0837, 0.6856], ["H", "2a", 0.3478, 0.7809, 0.3581], ["H", "2a", 0.3746, 0.4818, 0.5498], ["H", "2a", 0.4088, 0.6768, 0.1327], ["H", "2a", 0.4404, 0.3257, 0.3764], ["H", "2a", 0.4986, 0.0324, 0.2378], ["H", "2a", 0.5216, 0.17, 0.0844], ["O", "2a", 0.0213, 0.4834, 0.3011], ["O", "2a", 0.1922, 0.4877, 0.6493], ["O", "2a", 0.3606, 0.294, 0.2933], ["O", "2a", 0.5021, 0.9922, 0.4845]], "relaxed_in": "r²SCAN+rVV10", "starting_structure": "a measured one from the Crystallography Open Database"}, "ground_state": {"method": "r²SCAN+rVV10", "program": "dft", "energy_above_hull_meV_per_atom": 203, "magnetic_order": "none"}, "notes_on_the_results": {"notes": ["Without the coupling, neither edge is a threefold level that lies clear of the other bands, so no split-off energy is given.", "Spins at the valence edge: the band's two branches lie within 1 meV of each other. Near the zone-boundary point k = (0, 0, 0.5) they have no splitting that is linear in k, or one with a coefficient under 0.05 eV Å.", "Spins at the conduction edge: the band's two branches lie within 1 meV of each other. Near Γ they have no splitting that is linear in k, or one with a coefficient under 0.05 eV Å.", "The remaining notes are on the crystal's structure and ground state.", "Its volume ends 6% smaller than in the measured structure from which it began. The calculation leaves out thermal and zero-point expansion."]}, "run_times": {"this_property": ["r²SCAN single point, 2 runs (56 atoms): 12 s (24 k-points) and 44 s (90 k-points) on 16 vCPUs (Intel Xeon).", "r²SCAN single point with band energies, 2 runs (56 atoms, 24 k-points): 13 s (bands at 20 k-points) and 58 s (bands at 76 k-points) on 16 vCPUs (Intel Xeon).", "r²SCAN+SOC single point with band energies (56 atoms, 24 k-points, with a search for the band edges over many further k-points): 2.1 min on 16 vCPUs (Intel Xeon).", "Together these used 68 vCPU-minutes."]}}